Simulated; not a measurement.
{"formula": "K4Mn3F10", "space_group": "I4/mmm", "property": "relaxed structure and formation energy", "method": {"name": "r²SCAN+U (U = 1.7 eV on Mn)", "program": "dft", "known_error": "On oxides and halides with a U in our tests, it missed measured formation enthalpies by 0.03 eV per atom and volumes by 1% on average. Its competing phases and elements may have used any of our builds. Put on one zero, their energies agreed within 0.13 meV per atom in nine of ten, but about one magnetic run in fifty ended in another state."}, "notes": ["A learned potential took the relaxation's first steps, and DFT finished it. No distortion of lower symmetry was looked for, except any that an order of spins or orbitals brings, so the crystal may be unstable against one.", "The hull is built from a list of measured and predicted phases of these elements, in the same method. Most of those were relaxed by a learned potential and then loosely by DFT, which in a few left the potential's cell as it was.", "The energies of the metals with a U, and of O₂, F₂ and Cl₂, each have a shift that is fitted to measured formation enthalpies.", "In our tests on fluorides of Cr and Co, the method favoured the metal's higher valence by about 0.2 eV per metal atom, which bears on the energy above the hull.", "A label such as K1 counts that element's sites, in the structure's order.", "The formation energy is relative to bcc K, Mn's fitted energy and F₂'s fitted energy.", "Our list of phases has no other structure of this formula, so none was compared.", "Its gap is called direct or indirect in the zone of the magnetic cell, which is twice as large as the crystal's primitive cell and folds its bands.", "In our tests on five chlorides and bromides, the gap in r²SCAN with a U was up to 1.5 eV too narrow. We have tested no fluoride, whose gap may be several eV too narrow.", "r²SCAN+U can choose the wrong magnetic order, or give one to a crystal that really has none."], "structure": {"cell": {"a": 4.192, "c": 29.895}, "sites": [["K", "4e", 0, 0, 0.2969], ["K", "4e", 0, 0, 0.4307], ["Mn", "2a", 0, 0, 0], ["Mn", "4e", 0, 0, 0.141], ["F", "4c", 0, 0.5, 0], ["F", "4e", 0, 0, 0.0703], ["F", "4e", 0, 0, 0.2108], ["F", "8g", 0, 0.5, 0.1394]], "relaxed_in": "r²SCAN+U (U = 1.7 eV on Mn)", "before_relaxation": {"source": "a calculated one from the Alexandria database", "space_group": "I4/mmm", "cell": {"a": 4.257, "c": 30.384}, "sites": [["K", "4e", 0, 0, 0.2963], ["K", "4e", 0, 0, 0.4305], ["Mn", "2a", 0, 0, 0], ["Mn", "4e", 0, 0, 0.141], ["F", "4c", 0, 0.5, 0], ["F", "4e", 0, 0, 0.0702], ["F", "4e", 0, 0, 0.2107], ["F", "8g", 0, 0.5, 0.1396]]}}, "values": {"formation_energy_eV_per_atom": -3.025, "energy_above_hull_meV_per_atom": 0, "band_gap_eV": 3.94, "gap_is_direct": false, "least_direct_gap_eV": 4.04, "density_g_per_cm3": 3.23, "volume_Å3_per_atom": 15.45, "magnetic_order": "antiferromagnetic", "kind_of_order_is_decided_in_this_method": true, "net_moment_μB_per_formula_unit": 0.0, "dimensions_of_bonding": 3, "is_polar": false, "nearest_neighbours_Å": {"Mn–F": 2.09, "K–F": 2.57}, "neighbours": {"K1": "9 F (1 at 2.57, 4 at 2.83 and 4 at 2.97 Å)", "K2": "12 F (4 at 2.95 and 8 at 2.96 Å) [KF₁₂ cuboctahedron]", "Mn1 and Mn2": "6 F at 2.09 to 2.12 Å [MnF₆ octahedron]", "F1, F2 and F4": "2 Mn at 2.10 to 2.12 Å (177 to 180° apart) and 4 K at 2.83 to 2.96 Å", "F3": "1 Mn at 2.09 Å and 5 K (1 at 2.57 and 4 at 2.97 Å)"}, "shortest_distances_of_other_pairs_Å": {"K–Mn": 3.5, "K–K": 4.0}, "lowest_mixture_of_other_formulas": [{"formula": "K3Mn2F7", "space_group": "I4/mmm", "share_of_atoms": 0.706, "formation_energy_eV_per_atom": -3.021, "structure_is_from": "the Materials Project"}, {"formula": "KMnF3", "space_group": "Pm-3m", "share_of_atoms": 0.294, "formation_energy_eV_per_atom": -3.035, "structure_is_from": "the Materials Project"}], "energy_above_that_mixture_meV_per_atom": 0}, "notes_on_the_results": {"notes": ["Through its 6 F, Mn1 shares corners with 6 Mn (Mn–F–Mn 180°). Through its 6 F, Mn2 shares corners with 5 Mn (Mn–F–Mn 177 to 180°). That count leaves out K.", "The relaxed crystal is itself among the listed phases, one from Alexandria.", "Occupations of the d shells' natural orbitals, out of 1 for each spin, with U = 1.7 eV on Mn: Mn1, majority 1.00 × 3, 0.99 × 2 and minority 0.08 × 2, 0.03 × 3; Mn2, majority 1.00 × 3, 0.99 × 2 and minority 0.08 × 2, 0.03 × 3."]}, "run_times": {"relaxation_and_ground_state": ["The learned potential PET-OMat, first guess at the structure, which DFT may not use (17 atoms): 6 s on 4 vCPUs (AMD EPYC).", "r²SCAN+U single point, 6 runs (17 atoms, spin-polarised): from 14 s (49 k-points) to 20 s (49 k-points, light settings) on 4 vCPUs (Intel Xeon), summing to 98 s.", "r²SCAN+U single point, 8 runs (spin-polarised): from 6 s (34 atoms, 36 k-points, light settings) to 29 s (34 atoms, 80 k-points) on 16 vCPUs, summing to 1.8 min.", "r²SCAN+U relaxation (17 atoms, 49 k-points, spin-polarised, 5 steps): 8 s on 16 vCPUs (AMD EPYC).", "r²SCAN+U single point with band energies, 2 runs (34 atoms, 80 k-points, spin-polarised): 50 s (bands at 30 k-points) and 64 s (bands at 40 k-points) on 16 vCPUs (Intel Xeon).", "Together these used 68 vCPU-minutes."]}}